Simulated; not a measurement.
{"formula": "Ti3Co4As4", "space_group": "Pm", "property": "magnetic moments under pressure", "method": {"name": "r²SCAN, from cells of slightly less and more volume with the shape and atoms relaxed, at 0 K", "program": "dft", "known_error": "In our tests of r²SCAN on three strongly magnetic metals, the net moment's fall with pressure was within 12% of the measured one in two of them, but three times too small in YFe₂, and in 29 crystals whose d ln m/d ln V was 1 or more, another meta-GGA found no magnetic order in half, and typically differed by a factor of two in the rest."}, "notes": ["The remaining notes are on the crystal's structure and ground state.", "r²SCAN puts the magnetic metals Cr, Fe and Co too low in energy beside many of their compounds, so one that has been made can seem unstable, most of all where that element is among its competing phases.", "r²SCAN can give a metal moments that are too large, or that the real one lacks, and can choose the wrong order."], "caution": "The crystal's structure or ground state is in some doubt; see the notes after the results.", "structure": {"cell": {"a": 6.088, "b": 3.731, "c": 6.932, "beta": 90.67}, "sites": [["Ti", "1a", 0, 0, 0], ["Ti", "1a", 0.4902, 0, 0.8664], ["Ti", "1b", 0.5387, 0.5, 0.4869], ["Co", "1a", 0.3994, 0, 0.2397], ["Co", "1a", 0.8716, 0, 0.6308], ["Co", "1b", 0.1807, 0.5, 0.7421], ["Co", "1b", 0.6696, 0.5, 0.1235], ["As", "1a", 0.2393, 0, 0.5456], ["As", "1a", 0.7802, 0, 0.3093], ["As", "1b", 0.2822, 0.5, 0.0769], ["As", "1b", 0.7875, 0.5, 0.8035]], "relaxed_in": "r²SCAN", "starting_structure": "a calculated one from the Open Quantum Materials Database"}, "values": {"log_moment_slope_with_log_volume": 3.29, "hydrostatic_bulk_modulus_GPa": 145}, "ground_state": {"method": "r²SCAN", "program": "dft", "energy_above_hull_meV_per_atom": 134, "magnetic_order": "antiferromagnetic", "kind_of_order_is_decided_in_this_method": false}, "notes_on_the_results": {"notes": ["With 2% less and more volume (steps of 0.02 in ln V), and the shape and atoms relaxed, in the same magnetic order, the pressure changes by +3.05 and −2.75 GPa, which is a bulk modulus of 145 GPa. Each 1% of volume changes a by 0.42%, b by 0.35% and c by 0.23%, and the angles too.", "The integral of the spin density's size, which is 0.43 μB per atom, changes by −6.60% when squeezed and by +6.57% when stretched, so d ln m/d ln V is 3.29.", "The remaining notes are on the crystal's structure and ground state.", "The magnetic order is undecided, since the lowest states are too close to rank with confidence."]}, "run_times": {"this_property": ["r²SCAN relaxation in a fixed cell, 7 runs (22 atoms, 280 k-points, spin-polarised): from 61 s (2 steps) to 4.4 min (5 steps) on 16 vCPUs, summing to 19 min."]}}